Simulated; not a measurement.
{"formula": "C2H3N", "space_group": "P2_1/c", "property": "refractive index and optical absorption", "method": {"name": "r²SCAN+rVV10 by independent particles, moved to HSE06's gap, without excitons, local fields, phonons or spin–orbit coupling", "program": "dft", "known_error": "In our tests on three crystals of molecules or rare-gas atoms the refractive index was 6 to 9% too high, partly because their relaxed cells are denser than the measured ones."}, "notes": ["Local fields, which are strong in a molecule or a molecular ion, would lower the index most along its bonds, and can halve the birefringence.", "The onsets rest on HSE06's gap, which is too narrow in such crystals, and leave out excitons, which lower a real edge and so take back much of that error, or reverse it. In our two tests, that gap lay 0.3 and 0.4 eV above the measured edge of absorption.", "The remaining notes are on the crystal's structure and ground state.", "In a crystal of molecules, the gap in r²SCAN+rVV10 was typically 35 to 45% narrower than by G₀W₀ in our tests."], "caution": "The crystal's structure or ground state is in some doubt; see the notes after the results.", "values": {"refractive_index_at_long_wavelengths": 1.59, "electronic_permittivity": 2.51, "refractive_index_at_589_nm": 1.6, "refractive_index_at_589_nm_by_polarisation": {"at 36° from a": 1.48, "along b": 1.62, "at 44° from c": 1.7}, "birefringence_at_long_wavelengths": 0.21, "birefringence_at_589_nm": 0.221, "abbe_number": 56, "onset_of_direct_absorption_at_1_per_μm_eV": 8.35, "onset_above_band_gap_eV": 0.16, "onset_of_direct_absorption_at_10_per_μm_eV": 8.47, "direct_absorption_at_589_nm_per_μm": 0, "efficiency_of_an_ideal_solar_cell_0.5_μm_thick_by_direct_absorption_percent": 0.0}, "measured": ["Measured on C2H3N (P21/c): refractive index 1.459 (film, at 670 nm, 140 K, two-laser interferometry)."], "structure": {"cell": {"a": 3.84, "b": 7.934, "c": 7.625, "beta": 97.95}, "sites": [["C", "4e", 0.081, 0.0346, 0.2485], ["C", "4e", 0.29, 0.1464, 0.3695], ["H", "4e", 0.061, 0.053, 0.6768], ["H", "4e", 0.1067, 0.6074, 0.3421], ["H", "4e", 0.2511, 0.5375, 0.6727], ["N", "4e", 0.4571, 0.2354, 0.4675]], "relaxed_in": "r²SCAN+rVV10", "starting_structure": "a measured one from the Crystallography Open Database"}, "ground_state": {"method": "r²SCAN+rVV10", "program": "dft", "energy_above_hull_meV_per_atom": 232, "magnetic_order": "none"}, "notes_on_the_results": {"notes": ["Every transition is moved up by 1.16 eV, which makes the least direct gap 8.29 eV, as in HSE06. The band gap in HSE06 is 8.19 eV, and without phonons nothing is absorbed between the two.", "The transition across r²SCAN+rVV10's least direct gap, at Γ, is forbidden or nearly so: its Kane energy 2|p|²/m is under 0.01 eV. The first transition at that point whose mean Kane energy is 1 eV or more lies 0.19 eV higher.", "The polarisations' onsets lie close together: their spread, from where one reaches 1 per μm to where all do, is 0.04 eV.", "Up to 15 eV, the mean ε₂, smoothed by 0.1 eV, has peaks of 7.1 at 9.3 eV and 3.0 at 14.3 eV.", "The remaining notes are on the crystal's structure and ground state.", "Its volume ends 13% smaller and its cell's a ends 6% shorter than in the measured structure from which it began. The calculation leaves out thermal and zero-point expansion.", "Another structure of this formula, in space group P2_12_12_1, made of separate C₄H₆N₂ molecules, lies 90 meV per atom below the crystal."]}, "run_times": {"this_property": ["HSE06 single point with band energies (24 atoms, 24 k-points, bands at 7 k-points): 11 s on 16 vCPUs (AMD EPYC).", "r²SCAN+rVV10 single point with independent-particle optics (24 atoms, 72 k-points, 96 bands, k·p interpolation between the k-points): 15 s on 16 vCPUs (Intel Xeon).", "r²SCAN+rVV10 single point with independent-particle optics (24 atoms, 72 k-points, 1 k-point for the optics, 45 empty bands): 9 s on 16 vCPUs (Intel Xeon).", "Together these used 9.3 vCPU-minutes."]}}